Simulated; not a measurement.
{"formula": "C7H4AgNO5", "space_group": "P2_1/c", "property": "band gap", "method": {"name": "HSE06, without phonons or spin–orbit coupling, but for the values that name the coupling", "program": "dft", "known_error": "In our tests on 80 compounds of Cu or Ag, HSE06 missed the measured gap by 0.35 eV on average, and was usually too narrow."}, "notes": ["Coordinates of k are in the reciprocal axes of the conventional cell."], "caution": "The crystal's structure or ground state is in some doubt; see the notes after the results.", "structure": {"cell": {"a": 3.467, "b": 31.177, "c": 7.342, "beta": 114.22}, "sites": [["Ag", "4e", 0.1764, 0.0267, 0.3895], ["C", "4e", 0.0646, 0.6469, 0.6554], ["C", "4e", 0.054, 0.1041, 0.8944], ["C", "4e", 0.1611, 0.569, 0.7475], ["C", "4e", 0.132, 0.1797, 0.977], ["C", "4e", 0.4205, 0.6271, 0.2824], ["C", "4e", 0.3815, 0.0947, 0.082], ["C", "4e", 0.4486, 0.1688, 0.161], ["O", "4e", -0.018, 0.1936, 0.4523], ["O", "4e", -0.0107, 0.031, 0.8043], ["O", "4e", 0.4903, 0.739, 0.2325], ["O", "4e", 0.4728, 0.5777, 0.9064], ["O", "4e", 0.4899, 0.5537, 0.3653], ["N", "4e", 0.3373, 0.7031, 0.1955], ["H", "4e", 0.0432, 0.2129, 0.9396], ["H", "4e", 0.1707, 0.6201, 0.1378], ["H", "4e", 0.3152, 0.654, 0.7997], ["H", "4e", 0.3313, 0.036, 0.0128]], "relaxed_in": "r²SCAN+rVV10", "starting_structure": "a measured one from the Crystallography Open Database"}, "values": {"band_gap_eV": 2.87, "gap_type": "indirect", "valence_top_at": "zone-boundary point k = (0, 0, 0.5)", "conduction_bottom_at": "zone-boundary point k = (0.5, 0, 0)", "least_direct_gap_eV": 3.22, "least_direct_gap_at": "zone-boundary point k = (0, 0, 0.5)", "band_gap_with_spin_orbit_eV": 2.87}, "ground_state": {"method": "r²SCAN+rVV10", "program": "dft", "energy_above_hull_meV_per_atom": 382, "band_gap_eV": 2.08, "magnetic_order": "none"}, "notes_on_the_results": {"notes": ["Spin–orbit coupling doesn't change the gap in r²SCAN on this structure, and so is taken not to change HSE06's.", "The remaining notes are on the crystal's structure and ground state.", "The crystal's relaxation moved far from the starting structure.", "Its volume ends 6% smaller than in the measured structure from which it began. The calculation leaves out thermal and zero-point expansion."]}, "run_times": {"this_property": ["HSE06 single point with band energies (72 atoms, 15 k-points, bands at 8 k-points): 45 s on 32 vCPUs (AMD EPYC).", "r²SCAN single point, 2 runs (72 atoms): 13 s (21 k-points) and 26 s (60 k-points) on 16 vCPUs (AMD EPYC).", "r²SCAN single point with band energies, 3 runs (72 atoms, 21 k-points): from 16 s (bands at 20 k-points) to 39 s (bands at 60 k-points) on 16 vCPUs (AMD EPYC), summing to 81 s.", "r²SCAN+SOC single point with band energies (72 atoms, 21 k-points, with a search for the band edges over many further k-points): 50 s on 16 vCPUs (AMD EPYC).", "Together these used 69 vCPU-minutes.", "Of these, the runs added for a study of the band edges with spin–orbit coupling (methods run: r²SCAN, r²SCAN+SOC) used 45 vCPU-minutes.", "A calculation may also rest on runs that weren't added for it."]}}